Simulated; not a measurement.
{"formula": "(NH4)2B12H12", "space_group": "Fm-3", "property": "band gap under pressure", "method": {"name": "r²SCAN+rVV10, from cells of slightly less and more volume with the shape and atoms relaxed, at 0 K", "program": "dft", "known_error": "In our tests of r²SCAN on nine mostly stiff crystals without moments, the gap's dE/d ln V was on average 1.0 eV from the measured one and its dE/dP 7 meV per GPa, though a soft crystal's error per GPa can be many times that."}, "notes": ["Its molecules, chains or layers are only weakly bound to one another, so the modulus, and any slope per GPa, is rough.", "The remaining notes are on the crystal's structure and ground state.", "In a crystal of molecules, the gap in r²SCAN+rVV10 was typically 35 to 45% narrower than by G₀W₀ in our tests."], "caution": "Some of these results are doubtful; see the notes after them.", "values": {"gap_slope_with_pressure_meV_per_GPa": 121, "gap_slope_with_log_volume_eV": -1.8, "least_direct_gap_slope_with_log_volume_eV": -2.67, "hydrostatic_bulk_modulus_GPa": 14.9}, "structure": {"cell": {"a": 10.742}, "sites": [["N", "8c", 0.25, 0.25, 0.25], ["H", "32f", 0.1949, 0.1949, 0.1949], ["H", "48h", 0, 0.1395, 0.2297], ["B", "48h", 0, 0.0823, 0.1341]], "relaxed_in": "r²SCAN+rVV10", "starting_structure": "a measured one from the Crystallography Open Database"}, "ground_state": {"method": "r²SCAN+rVV10", "program": "dft", "energy_above_hull_meV_per_atom": 0, "band_gap_eV": 6.16, "magnetic_order": "none"}, "notes_on_the_results": {"notes": ["With 2% less and more volume (steps of 0.02 in ln V), and the shape and atoms relaxed, the pressure changes by +0.31 and −0.28 GPa, which is a bulk modulus of 14.9 GPa.", "The r²SCAN+rVV10 gap changes by +33 meV when squeezed and by −39 meV when stretched, so dE/d ln V is −1.80 eV and dE/dP is 121.4 meV per GPa.", "The least direct gap changes by +51 meV when squeezed and by −56 meV when stretched, so its dE/d ln V is −2.67 eV and its dE/dP is 180.0 meV per GPa.", "Its elastic constants didn't settle whether the structure is mechanically stable, and these results are for it with its symmetry kept."]}, "run_times": {"this_property": ["r²SCAN+rVV10 relaxation in a fixed cell, 3 runs (34 atoms, 5×5×5 k-mesh): from 6 s (1 step) to 9 s (4 steps) on 16 vCPUs (Intel Xeon), summing to 23 s.", "r²SCAN+rVV10 single point with band energies, 3 runs (34 atoms, 3×3×3 k-mesh, bands at 9 k-points): 6 to 8 s each on 4 vCPUs (Intel Xeon), summing to 22 s.", "Together these used 7.6 vCPU-minutes."]}}